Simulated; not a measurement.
{"formula": "La2Hf2O7", "space_group": "Cmc2_1", "property": "piezoelectric response", "method": {"name": "r²SCAN, from the Berry phases and stresses of strained cells, the Born charges and the vibrations at Γ, at 0 K", "program": "dft", "known_error": "In our tests of r²SCAN on three crystals like wurtzite, d₃₃ was 2 to 20% from the measured one, and a soft crystal's coefficients, or those whose electrons' and atoms' parts largely cancel, can be much further off."}, "notes": ["The coefficients are the independent ones of one domain, in Voigt's notation, with x along a and y in the plane of a and b. e is for a held strain, and d for a free crystal. Both change sign in the inverted crystal.", "The values leave out spin–orbit coupling.", "The remaining notes are on the crystal's structure and ground state.", "The gap in r²SCAN is typically 20 to 30% too narrow, by our tests."], "caution": "Some of these results are doubtful; see the notes after them.", "values": {"largest_longitudinal_e_C_per_m2": 1.99, "largest_longitudinal_d_pC_per_N": 17.9, "largest_shear_d_pC_per_N": 33.9, "size_of_hydrostatic_d_pC_per_N": 23.5, "largest_longitudinal_g_mV_m_per_N": 59.0, "largest_thickness_coupling_k2_percent": 9.3, "largest_shear_thickness_coupling_k2_percent": null, "largest_clamped_film_e31f_C_per_m2": 3.09, "largest_harvesting_figure_GPa": null, "e_C_per_m2": {"e15": 0.12, "e24": 0.41, "e31": -0.09, "e32": 3.43, "e33": 1.39}, "d_pC_per_N": {"d15": 1.3, "d24": 17.8, "d31": -7.1, "d32": 26.8, "d33": 3.8}, "elastic_constants_GPa": {"C11": 345, "C12": 73.0, "C13": 103, "C22": 140, "C23": 49.9, "C33": 203, "C44": 23.1, "C55": 93.4, "C66": 77.8}}, "structure": {"cell": {"a": 4.076, "b": 27.328, "c": 5.754}, "sites": [["La", "4a", 0, 0.0572, 0], ["La", "4a", 0, 0.215, 0.4316], ["Hf", "4a", 0, 0.3418, 0.4513], ["Hf", "4a", 0, 0.446, 0.9676], ["O", "4a", 0, 0.0426, 0.4453], ["O", "4a", 0, 0.1495, 0.9508], ["O", "4a", 0, 0.2842, 0.6791], ["O", "4a", 0, 0.2911, 0.1886], ["O", "4a", 0, 0.39, 0.7403], ["O", "4a", 0, 0.4104, 0.2729], ["O", "4a", 0, 0.4866, 0.6432]], "relaxed_in": "r²SCAN", "starting_structure": "a guess, made by putting other elements into another crystal's structure, and relaxing or resizing it with learned potentials"}, "ground_state": {"method": "r²SCAN", "program": "dft", "energy_above_hull_meV_per_atom": 64, "magnetic_order": "none"}, "notes_on_the_results": {"notes": ["The longitudinal e is largest in size along (x, y, z) = (0.00, 0.71, 0.70), at +1.99 C/m². Of that, −0.02 comes from the electrons with the atoms held, and +2.01 from the atoms' shifts.", "A plate's most nearly longitudinal thickness vibration has a coupling k² of up to 9.3%, with the plate's normal along (x, y, z) = (0.00, 0.81, 0.58). Along it, the static permittivity with the cell held is 31.5, and the stiffness against stretching is 128 GPa. A shear thickness vibration's k² is too unsure to count as a result, since a small error in the forces would change it by more than a quarter.", "In a film that its substrate holds in the plane, the transverse coefficient e₃₁,f, which is the charge on its faces for a stretch in the plane, is up to 3.09 C/m² in size, with the film's normal along c. With that normal, e₃₁,f is +3.09 C/m² for a stretch along (x, y, z) = (0.00, 1.00, 0.00), against −0.79 for one across that. Of the +3.09, +0.08 comes from the electrons with the atoms held, and +3.01 from the atoms' shifts, to which the vibration at 35 cm⁻¹ (76% La and 15% O, by kinetic energy) gives +2.52. Its square over the permittivity is too unsure to count as a result, since a small error in the forces would change that by more than a quarter.", "In size, the largest longitudinal d is 17.9 pC/N, along (x, y, z) = (0.00, 0.80, 0.61). The largest voltage coefficient g of a plate with electrodes on its faces, which is d over the free crystal's permittivity, both along its normal, is 59.0 mV m/N, along (x, y, z) = (0.00, 0.87, 0.48). The largest shear coefficient of any cut is 33.9 pC/N in size, with the field along c, and the shear in the plane normal to the field. The hydrostatic coefficient, which is the polarisation that an equal pressure on all sides gives, is 23.5 pC/N in size. For a field along the polar axis, in whichever sense gives the larger result, the least of the three principal strain coefficients is −7.1 pC/N.", "Those oversensitive figures came out as follows: the shear k² 9.1% and e₃₁,f²/ε 23.1 GPa.", "The remaining notes are on the crystal's structure and ground state.", "The crystal lies 64 meV per atom above another structure of this formula, one from the Materials Project in space group Fd-3m."]}, "run_times": {"this_property": ["r²SCAN DFPT Γ-point phonons, permittivity and Born charges with their ground state (22 atoms, 40 k-points, further k-points of its own for the field's response): 1.8 min on 16 vCPUs (AMD EPYC).", "r²SCAN single point with Berry-phase polarisation, 7 runs (22 atoms, 180 k-points): 78 s to 2.8 min each on 16 vCPUs (AMD EPYC), summing to 14 min.", "Together these used 4.1 vCPU-hours."]}}